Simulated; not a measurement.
{"material": "amorphous Ti₀.₈Er₀.₂O₁.₆₃N₀.₁₈ on monolayer MoS₂", "family": "amorphous insulators on monolayer channels", "design": {"channel": "MoS2", "host": "Ti", "guest": "Er", "share": 0.2, "nitrogen": 0.1}, "what": "one periodic stack of partly crystallised Ti₀.₈Er₀.₂O₁.₆₃N₀.₁₈ and monolayer MoS₂, with two interfaces", "formula": "Er8Mo12Ti33H8N8O70S24", "method": "A stack is periodic, with one perfect trigonal prismatic sheet of 12 formula units between the two faces of a film of the insulator. The film was melted and quenched alone by the learned potential PET-MAD, with every mass set to 25 u, and four hydrogens on each face, which extra anions balance (two H₂O in an oxide). Restraints kept it within 21 Å, the anions apart, and each hydrogen on an anion near its face. That potential, with D3's dispersion, laid the sheet on the film and set the stack's height. Then r²SCAN+rVV10 relaxed its atoms for up to about eight steps at Γ, and r²SCAN at one other k-point lined up the sheet and the film's middle by the potentials at their atoms. The insulator's edges are medians over 6 cells of the glass alone, which PET-MAD quenched and r²SCAN relaxed. They are from PBE0 with 1/ε∞ of exact exchange, in one snapshot of PET-MAD's zero-point and 300 K vibrations. The sheet is cut from the 2H crystal, as r²SCAN+rVV10 relaxes that. Its edges are the free sheet's in HSE06, each moved as spin–orbit coupling moves r²SCAN's. The code is our DFT code, but for the crystal, the spin–orbit shifts and the glass's ε∞, which are VASP's.", "check_against_measurements": {"summary": "This method failed its check, against 20 barriers for holes by photoemission on MoS₂ and WS₂ of one or more layers. A change of insulator was 1.31 eV off (root mean square), where 0.5 was allowed and predicting no change gives 1.28. The values were 1.0 eV off, and the worst, one each of TiO₂ and ZnO, 2.5 eV. Three changes of channel on silica were 0.95 eV off, against 0.57. Six conduction edges by internal photoemission were from 0.4 eV too low to 1.4 eV too high. These figures are from before hydrogen was tethered to the anions in the melt. The channel's gap, which the barrier for electrons subtracts, is unchecked, as are the density, the permittivity and the bonds.", "properties": {}}, "known_limit": "Where our DFT code holds a lanthanide's 4f shell in the core, it uses pslibrary's PAW files with an added f projector. That projector was set by agreement with VASP, so a repeat in VASP isn't wholly independent.", "caveats": ["The barriers rest on the dipoles of the film's faces, which the potential and the assumed amount of hydrogen set, and the standard errors leave that out. The potential feels no long-range field, and nothing keeps a film unpolarised. So a stack's barriers are for the film's middle, between faces whose own can differ by 2 eV. An insulator that is grown on a sheet may meet it quite differently, and its screening of the sheet's gap isn't included.", "A stack has a gap if r²SCAN gives it over 0.3 eV at its one k-point. The others are averaged in, and the mean is unsound if they are the majority.", "The learned potential treated Er as Y. DFT has Er with its 4f shell in the core, so the edges leave out any 4f levels.", "By our own rule, a cell is partly crystallised if its cations' strongest Bragg peak is over half a perfect crystal's. Glassy ones have 0.15 to 0.4 of it, and some lie between.", "The hybrid's gaps of these glasses can miss those of real films by about 2 eV either way. Silica's is 9.9 eV against a measured 8.9 (Afanas'ev and Stesmans, 2000).", "The quick quench leaves defects in some films, such as molecules of water, or silicon with under four anions."], "against_photoemission": "This very pair wasn't compared. In the check's TiO₂ on monolayer MoS₂, the barrier for holes is within 0.1 eV of one group's measured value. In the check's TiO₂ on multilayer MoS₂, the barrier for holes is 2.49 eV above one group's measured value. Those two groups' measurements conflict by about 2.5 eV, once the calculated change with thickness is allowed for. Nitrogen moves the valence edge, and this design may miss by another amount.", "this_stack": {"electron_barrier_ev": 0.787, "hole_barrier_ev": 1.195, "r2scan_gap_at_one_k_point_ev": 2.139}, "mean_of_all_stacks": {"electron_barrier_ev": 0.804, "hole_barrier_ev": 1.172, "percent_with_a_gap": 93.75}, "partly_crystallised": true, "strongest_bragg_peak_of_the_cations": 0.515, "closest_pair_across_without_hydrogen": {"atoms": "S–O", "angstrom": 2.94}, "hydrogens_on_no_anion": 0, "oxygens_with_two_or_more_hydrogens": 1, "quench_ps": 14.7, "structure_from_learned_potential": {"lattice_angstrom": [[11.0, 0.0, 0.0], [-5.5, 9.526, 0.0], [0.0, 0.0, 24.036]], "sites_fractional": [["Mo", 0.1701, 0.6752, 0.0545], ["S", 0.8389, 0.3431, 0.9895], ["S", 0.8386, 0.344, 0.1191], ["Mo", 0.3393, 0.0133, 0.0546], ["S", 0.0052, 0.6766, 0.9895], ["S", 0.0048, 0.6762, 0.1192], ["Mo", 0.1721, 0.1762, 0.0548], ["S", 0.8394, 0.8429, 0.9898], ["S", 0.839, 0.8427, 0.1192], ["Mo", 0.3393, 0.5099, 0.0544], ["S", 0.0057, 0.1761, 0.9901], ["S", 0.0054, 0.1764, 0.1192], ["Mo", 0.5085, 0.8438, 0.0541], ["S", 0.1721, 0.5097, 0.9896], ["S", 0.1722, 0.5103, 0.1192], ["Mo", 0.5067, 0.3439, 0.0543], ["S", 0.1718, 0.0105, 0.9899], ["S", 0.1719, 0.0101, 0.1195], ["Mo", 0.6729, 0.6762, 0.0544], ["S", 0.339, 0.3428, 0.9901], ["S", 0.3397, 0.3438, 0.1191], ["Mo", 0.8391, 0.0093, 0.0546], ["S", 0.5065, 0.676, 0.9896], ["S", 0.5066, 0.6769, 0.119], ["Mo", 0.673, 0.177, 0.0544], ["S", 0.3379, 0.8449, 0.9915], ["S", 0.3413, 0.8452, 0.117], ["Mo", 0.8388, 0.5098, 0.0541], ["S", 0.5066, 0.1777, 0.9897], ["S", 0.507, 0.1784, 0.1192], ["Mo", 0.0056, 0.8429, 0.0546], ["S", 0.6726, 0.51, 0.9895], ["S", 0.6731, 0.5103, 0.119], ["Mo", 0.005, 0.343, 0.0545], ["S", 0.6739, 0.0109, 0.9896], ["S", 0.6731, 0.0107, 0.119], ["Ti", 0.0101, 0.2482, 0.4914], ["N", 0.5457, 0.8454, 0.5618], ["O", 0.4897, 0.1657, 0.3677], ["Ti", 0.7254, 0.7273, 0.3504], ["Ti", 0.072, 0.5836, 0.6625], ["Ti", 0.4318, 0.7519, 0.7138], ["Er", 0.2614, 0.4225, 0.3986], ["O", 0.2105, 0.7621, 0.2298], ["Ti", 0.8887, 0.2788, 0.7411], ["Ti", 0.5011, 0.0899, 0.4436], ["O", 0.6901, 0.5247, 0.7582], ["Ti", 0.9866, 0.9705, 0.5785], ["O", 0.8296, 0.9237, 0.5375], ["O", 0.3373, 0.6008, 0.7577], ["O", 0.3675, 0.8039, 0.3349], ["O", 0.0723, 0.1944, 0.5545], ["Ti", 0.6809, 0.4175, 0.6875], ["O", 0.8342, 0.4735, 0.433], ["Ti", 0.8391, 0.5999, 0.5843], ["O", 0.1412, 0.6598, 0.8215], ["O", 0.0427, 0.7714, 0.4172], ["N", 0.7134, 0.4253, 0.5487], ["O", 0.3225, 0.9353, 0.5829], ["O", 0.3516, 0.3131, 0.3421], ["Ti", 0.1335, 0.1984, 0.7013], ["O", 0.7975, 0.917, 0.6525], ["O", 0.9771, 0.2069, 0.6925], ["Ti", 0.7731, 0.0071, 0.3933], ["N", 0.5216, 0.9301, 0.6623], ["Ti", 0.2048, 0.3881, 0.5852], ["O", 0.8709, 0.8945, 0.4154], ["O", 0.2592, 0.3401, 0.6504], ["Ti", 0.0806, 0.9047, 0.69], ["O", 0.3651, 0.0978, 0.495], ["O", 0.5824, 0.7083, 0.7126], ["O", 0.422, 0.8789, 0.7629], ["Ti", 0.2139, 0.7939, 0.3027], ["O", 0.0448, 0.4801, 0.7248], ["O", 0.187, 0.4339, 0.5082], ["Ti", 0.3169, 0.1376, 0.3503], ["O", 0.1118, 0.0592, 0.6427], ["O", 0.8633, 0.7081, 0.5187], ["O", 0.4189, 0.81, 0.8757], ["N", 0.6263, 0.1337, 0.5052], ["N", 0.1991, 0.0607, 0.4109], ["O", 0.5375, 0.1674, 0.7824], ["O", 0.26, 0.9587, 0.8412], ["Ti", 0.4789, 0.8217, 0.3934], ["Er", 0.9364, 0.62, 0.7791], ["Ti", 0.3841, 0.8183, 0.6017], ["O", 0.8051, 0.4698, 0.8479], ["O", 0.3679, 0.3472, 0.4647], ["Ti", 0.6967, 0.0013, 0.5262], ["Ti", 0.2284, 0.1516, 0.4774], ["Er", 0.1632, 0.4688, 0.8112], ["O", 0.243, 0.3034, 0.7615], ["O", 0.6285, 0.8394, 0.4676], ["N", 0.6803, 0.5741, 0.6352], ["O", 0.3267, 0.0348, 0.7078], ["Ti", 0.0043, 0.5506, 0.399], ["Ti", 0.4624, 0.6913, 0.5127], ["O", 0.5848, 0.6087, 0.5118], ["O", 0.6162, 0.0297, 0.4005], ["O", 0.6264, 0.55, 0.3094], ["Er", 0.321, 0.145, 0.7889], ["Ti", 0.9551, 0.3197, 0.3196], ["O", 0.9793, 0.814, 0.8352], ["O", 0.9451, 0.8091, 0.6231], ["O", 0.8863, 0.1387, 0.3454], ["O", 0.1121, 0.6234, 0.4638], ["O", 0.4866, 0.3791, 0.6962], ["O", 0.928, 0.2895, 0.2452], ["O", 0.1097, 0.2186, 0.4401], ["N", 0.6392, 0.8335, 0.3538], ["O", 0.2925, 0.6964, 0.5377], ["O", 0.0711, 0.6412, 0.3309], ["O", 0.5971, 0.2289, 0.6634], ["Ti", 0.306, 0.8287, 0.8269], ["O", 0.1017, 0.7458, 0.7008], ["Ti", 0.7534, 0.3402, 0.4931], ["O", 0.7204, 0.11, 0.7251], ["O", 0.6995, 0.6237, 0.4153], ["O", 0.4874, 0.3492, 0.8285], ["Er", 0.4988, 0.1543, 0.5792], ["Ti", 0.7549, 0.7453, 0.6795], ["O", 0.8972, 0.7825, 0.7279], ["Ti", 0.7621, 0.7594, 0.4765], ["Ti", 0.6569, 0.3661, 0.8084], ["O", 0.1638, 0.4098, 0.3118], ["O", 0.1055, 0.9847, 0.5234], ["Ti", 0.722, 0.03, 0.6571], ["Er", 0.1965, 0.8471, 0.4976], ["O", 0.0482, 0.4111, 0.3977], ["Ti", 0.5329, 0.4182, 0.5059], ["O", 0.3464, 0.4925, 0.8545], ["O", 0.2884, 0.6858, 0.6593], ["O", 0.7671, 0.116, 0.5906], ["O", 0.9534, 0.2822, 0.8065], ["Er", 0.6623, 0.403, 0.3688], ["Ti", 0.4678, 0.4508, 0.6273], ["Er", 0.468, 0.5002, 0.773], ["O", 0.1026, 0.0332, 0.7454], ["O", 0.3812, 0.8972, 0.4442], ["O", 0.3911, 0.5466, 0.5845], ["Ti", 0.5028, 0.0646, 0.7169], ["O", 0.9311, 0.3655, 0.5134], ["O", 0.899, 0.8024, 0.3204], ["O", 0.8739, 0.5145, 0.6535], ["O", 0.098, 0.4582, 0.6082], ["O", 0.1932, 0.9549, 0.3158], ["N", 0.4429, 0.327, 0.5719], ["O", 0.7815, 0.3739, 0.7447], ["O", 0.839, 0.1083, 0.4654], ["Ti", 0.0322, 0.894, 0.3766], ["O", 0.3936, 0.6464, 0.4316], ["Ti", 0.0952, 0.5405, 0.5304], ["O", 0.0429, 0.6484, 0.5745], ["O", 0.5851, 0.3167, 0.4533], ["O", 0.8405, 0.39, 0.3351], ["H", 0.2808, 0.8072, 0.2011], ["H", 0.5261, 0.5012, 0.3029], ["H", 0.9501, 0.2391, 0.2182], ["H", 0.1963, 0.3957, 0.2767], ["H", 0.0794, 0.8683, 0.8463], ["H", 0.9676, 0.8762, 0.8099], ["H", 0.3648, 0.4493, 0.8858], ["H", 0.4482, 0.8466, 0.9126]]}, "structure_after_r2scan": {"lattice_angstrom": [[11.0, 0.0, 0.0], [-5.5, 9.526, 0.0], [0.0, 0.0, 24.036]], "sites_fractional": [["Mo", 0.2155, 0.7506, 0.0481], ["S", 0.8829, 0.4172, 0.983], ["S", 0.8824, 0.418, 0.1132], ["Mo", 0.3828, 0.0857, 0.0488], ["S", 0.0497, 0.7506, 0.9826], ["S", 0.0488, 0.7506, 0.1129], ["Mo", 0.2155, 0.2505, 0.0484], ["S", 0.8825, 0.9171, 0.9829], ["S", 0.8826, 0.9171, 0.1129], ["Mo", 0.3822, 0.5843, 0.048], ["S", 0.0494, 0.2511, 0.9832], ["S", 0.0486, 0.2503, 0.1132], ["Mo", 0.5496, 0.9177, 0.0482], ["S", 0.2149, 0.5836, 0.9831], ["S", 0.2159, 0.5843, 0.1132], ["Mo", 0.55, 0.4179, 0.0483], ["S", 0.2165, 0.0847, 0.9832], ["S", 0.2149, 0.0837, 0.1135], ["Mo", 0.7159, 0.7505, 0.048], ["S", 0.3826, 0.417, 0.9837], ["S", 0.3827, 0.4179, 0.1131], ["Mo", 0.8824, 0.0838, 0.048], ["S", 0.5494, 0.7506, 0.9832], ["S", 0.5492, 0.7506, 0.1131], ["Mo", 0.7163, 0.2511, 0.0482], ["S", 0.3825, 0.9201, 0.9843], ["S", 0.3831, 0.9179, 0.113], ["Mo", 0.8827, 0.5841, 0.0477], ["S", 0.5494, 0.2511, 0.9832], ["S", 0.5504, 0.252, 0.1135], ["Mo", 0.0493, 0.9172, 0.0478], ["S", 0.7157, 0.5839, 0.9828], ["S", 0.7167, 0.5845, 0.113], ["Mo", 0.049, 0.4176, 0.0484], ["S", 0.7159, 0.0842, 0.983], ["S", 0.7162, 0.0842, 0.1131], ["Ti", 0.0114, 0.2436, 0.483], ["N", 0.5324, 0.8296, 0.5601], ["O", 0.4913, 0.1593, 0.3696], ["Ti", 0.7305, 0.7198, 0.3535], ["Ti", 0.0547, 0.5532, 0.6643], ["Ti", 0.4109, 0.7212, 0.7157], ["Er", 0.262, 0.4123, 0.4011], ["O", 0.2173, 0.7532, 0.2299], ["Ti", 0.8635, 0.2469, 0.7429], ["Ti", 0.4959, 0.0802, 0.4441], ["O", 0.6617, 0.4915, 0.7607], ["Ti", 0.9628, 0.9087, 0.5765], ["O", 0.8256, 0.9195, 0.5403], ["O", 0.3087, 0.5664, 0.7569], ["O", 0.3689, 0.7949, 0.3351], ["O", 0.089, 0.1857, 0.5412], ["Ti", 0.6563, 0.3835, 0.6911], ["O", 0.829, 0.4651, 0.4341], ["Ti", 0.8267, 0.5756, 0.5924], ["O", 0.1097, 0.6189, 0.8219], ["O", 0.04, 0.7597, 0.4199], ["N", 0.7067, 0.4143, 0.5494], ["O", 0.3193, 0.922, 0.5837], ["O", 0.3563, 0.3089, 0.3475], ["Ti", 0.1048, 0.1634, 0.6987], ["O", 0.7649, 0.8722, 0.6562], ["O", 0.9397, 0.1614, 0.6922], ["Ti", 0.7714, 0.9981, 0.3947], ["N", 0.5082, 0.8996, 0.6659], ["Ti", 0.1938, 0.3641, 0.5814], ["O", 0.8682, 0.8825, 0.4178], ["O", 0.2324, 0.3021, 0.6477], ["Ti", 0.0586, 0.8704, 0.6942], ["O", 0.3609, 0.0859, 0.497], ["O", 0.5549, 0.6683, 0.718], ["O", 0.3995, 0.8469, 0.7655], ["Ti", 0.2143, 0.7835, 0.3034], ["O", 0.0236, 0.4393, 0.7248], ["O", 0.1811, 0.4276, 0.506], ["Ti", 0.3163, 0.1294, 0.3526], ["O", 0.0776, 0.0154, 0.6418], ["O", 0.8612, 0.7148, 0.5316], ["O", 0.3772, 0.7757, 0.8805], ["N", 0.6241, 0.1239, 0.5047], ["N", 0.2006, 0.0511, 0.4133], ["O", 0.5095, 0.1386, 0.7821], ["O", 0.229, 0.9238, 0.8361], ["Ti", 0.4778, 0.8109, 0.3944], ["Er", 0.9071, 0.5839, 0.7823], ["Ti", 0.3734, 0.8001, 0.604], ["O", 0.7731, 0.4387, 0.8512], ["O", 0.3561, 0.3326, 0.4709], ["Ti", 0.6916, 0.9899, 0.528], ["Ti", 0.2173, 0.1382, 0.4829], ["Er", 0.1365, 0.4328, 0.8089], ["O", 0.2133, 0.2722, 0.7592], ["O", 0.6277, 0.8257, 0.4693], ["N", 0.6579, 0.5392, 0.6406], ["O", 0.2984, 0.9961, 0.7094], ["Ti", 0.0026, 0.5444, 0.4024], ["Ti", 0.4512, 0.6719, 0.514], ["O", 0.58, 0.5958, 0.5137], ["O", 0.6126, 0.0159, 0.4017], ["O", 0.6288, 0.5398, 0.3139], ["Er", 0.2946, 0.1135, 0.7867], ["Ti", 0.9548, 0.3149, 0.3233], ["O", 0.9485, 0.7703, 0.8413], ["O", 0.9199, 0.7647, 0.6331], ["O", 0.8829, 0.1318, 0.3466], ["O", 0.1014, 0.6129, 0.4687], ["O", 0.4579, 0.3417, 0.6999], ["O", 0.9408, 0.2937, 0.2477], ["O", 0.1084, 0.2075, 0.4331], ["N", 0.6393, 0.8212, 0.3556], ["O", 0.2806, 0.6797, 0.5409], ["O", 0.0742, 0.6285, 0.3333], ["O", 0.5746, 0.1977, 0.6654], ["Ti", 0.2715, 0.7897, 0.8256], ["O", 0.0765, 0.708, 0.7068], ["Ti", 0.7486, 0.331, 0.4938], ["O", 0.693, 0.0795, 0.7298], ["O", 0.7005, 0.6142, 0.4193], ["O", 0.453, 0.3142, 0.8289], ["Er", 0.4963, 0.135, 0.5787], ["Ti", 0.73, 0.7069, 0.6871], ["O", 0.8761, 0.7494, 0.7353], ["Ti", 0.7535, 0.748, 0.4791], ["Ti", 0.6261, 0.3353, 0.811], ["O", 0.1668, 0.405, 0.3172], ["O", 0.1014, 0.959, 0.525], ["Ti", 0.7125, 0.0037, 0.6622], ["Er", 0.2027, 0.8372, 0.4982], ["O", 0.0448, 0.3998, 0.403], ["Ti", 0.5254, 0.4032, 0.5098], ["O", 0.3191, 0.4615, 0.8525], ["O", 0.2694, 0.6613, 0.6602], ["O", 0.7404, 0.0902, 0.5958], ["O", 0.9286, 0.2487, 0.808], ["Er", 0.658, 0.3936, 0.3718], ["Ti", 0.4456, 0.4175, 0.631], ["Er", 0.4357, 0.463, 0.7727], ["O", 0.08, 0.0062, 0.7455], ["O", 0.3782, 0.886, 0.4445], ["O", 0.3792, 0.5198, 0.5852], ["Ti", 0.4785, 0.0311, 0.7182], ["O", 0.9235, 0.3505, 0.5128], ["O", 0.9042, 0.7985, 0.3227], ["O", 0.8518, 0.479, 0.6571], ["O", 0.084, 0.429, 0.608], ["O", 0.1975, 0.9445, 0.3183], ["N", 0.4373, 0.3032, 0.5751], ["O", 0.7613, 0.3472, 0.749], ["O", 0.8352, 0.0943, 0.4664], ["Ti", 0.0332, 0.8864, 0.3802], ["O", 0.3893, 0.6352, 0.4338], ["Ti", 0.084, 0.5239, 0.5343], ["O", 0.029, 0.6222, 0.5833], ["O", 0.5786, 0.3081, 0.4552], ["O", 0.836, 0.3788, 0.3379], ["H", 0.2881, 0.8069, 0.2024], ["H", 0.5294, 0.4955, 0.3054], ["H", 0.9822, 0.2544, 0.2236], ["H", 0.205, 0.3993, 0.282], ["H", 0.0503, 0.8307, 0.8484], ["H", 0.9257, 0.8274, 0.8175], ["H", 0.3381, 0.4138, 0.8818], ["H", 0.4676, 0.8533, 0.8908]]}, "definitions": "The barrier for holes is the channel's valence edge less the insulator's, and that for electrons is the insulator's conduction edge less the channel's. By our own rule, the glass's valence edge passes over one filled level for every 20 anions, which in oxides usually puts it 0.2 to 0.7 eV under the highest, and with nitrogen can put it further. Its conduction edge passes over up to as many empty levels that are spread over fewer than ten atoms.", "run_times": ["r²SCAN and HSE06 on the channel in our DFT code, 2 runs (3 to 12 atoms): 8 to 30 s each on 16 vCPUs (AMD EPYC, Intel Xeon).", "melt, quench and vibrations of the glass with PET-MAD, 6 runs (104 atoms): 1,837 to 2,797 s each on 4 vCPUs (AMD EPYC).", "r²SCAN relaxation of the glass in our DFT code, 6 runs (104 atoms): 182 to 659 s each on 16 vCPUs (AMD EPYC).", "levels of the glass in our DFT code, once with HSE06 and twice with dielectric-dependent PBE0, 6 runs (104 atoms): 311 to 528 s each on 16 vCPUs (AMD EPYC, Intel Xeon).", "melt and quench of the film with PET-MAD, 16 runs (127 atoms): 792 to 2,170 s each on 4 vCPUs (AMD EPYC, Intel Xeon).", "relaxation of the sheet on the film with PET-MAD and D3, 16 runs (163 atoms): 271 to 661 s each on 4 vCPUs (AMD EPYC, Intel Xeon).", "r²SCAN+rVV10 relaxation of the stack in our DFT code, 16 runs (163 atoms): 82 to 175 s each on 16 vCPUs (AMD EPYC)."]}